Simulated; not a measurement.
{"formula": "KFeNpN3", "space_group": "P-1", "property": "magnetic ground state among collinear orders", "method": {"name": "r²SCAN", "program": "dft", "known_error": "On compounds of Ce, Yb and the actinides in our tests, it told rightly whether a magnet has a net moment or is an antiferromagnet in 29 of 41, and gave moments to 30 of 43 that have no magnetic order."}, "notes": ["The moments are spins alone, and a site's is that within a sphere whose radius is about 0.4 of its atom's shortest bond.", "A label such as N3 counts that element's sites, in the structure's order.", "The values with spin–orbit coupling rest on a further run, with no atom moved and the spins started along c. All the others leave it out. A small change in an actinide's spin doesn't show that the coupling matters little.", "A partly filled 5f shell has several states in r²SCAN, and a calculation can end in one that is up to 0.1 eV per atom above the lowest, with another gap and another ranking of the magnetic orders. An order of the 5f electrons can distort a crystal far more here than it really does: in our tests it strained a cubic one by 3.5%.", "The moments on neptunium are the spins alone, without the orbital moment, which opposes the spin and is usually as large or larger. The real moments on neptunium, and their order, may be quite different, or they may vanish.", "The fillings of the 5f orbitals in these states weren't compared, so some of the difference between them may not be a coupling of the spins.", "r²SCAN puts the filled 5f levels of neptunium too high and the empty ones too low, so the real gap may be much wider than r²SCAN's.", "The ground state's two gaps alone don't show whether spin–orbit coupling has inverted the bands."], "caution": "Some of these results are doubtful; see the notes after them.", "structure": {"cell": {"a": 3.476, "b": 7.775, "c": 8.01, "alpha": 75.96, "beta": 89.6, "gamma": 86.82}, "sites": [["K", "2i", 0.2309, 0.1954, 0.2842], ["Fe", "2i", 0.2402, 0.0771, 0.901], ["Np", "2i", 0.2653, 0.6559, 0.3396], ["N", "2i", 0.1915, 0.165, 0.6604], ["N", "2i", 0.2731, 0.8447, 0.0466], ["N", "2i", 0.2915, 0.5253, 0.6384]], "relaxed_in": "r²SCAN", "starting_structure": "a calculated one from the Alexandria database"}, "values": {"magnetic_order": "antiferromagnetic", "kind_of_order_is_decided_in_this_method": true, "net_moment_μB_per_formula_unit": 0.0, "site_moments_μB": {"Fe": [2.45, -2.45], "Np": [1.72, -1.72], "N3": [0.12, -0.12]}, "with_spin_orbit": {"sizes_of_spin_moments_μB": {"Fe": 2.45, "Np": 1.55}}, "without_it_on_the_same_k_points": {"sizes_of_spin_moments_μB": {"Fe": 2.45, "Np": 1.72}}, "list_of_orders": [{"order": "the ground state's order (spins opposed in half of the Fe–Fe pairs at 2.46 Å, half of the Np–Np pairs at 3.53 Å, none of the Fe–Np pairs at 4.18 Å and none at 6.17 Å)", "energy_meV_per_magnetic_atom": -91}, {"order": "spins opposed in half of the Fe–Fe pairs at 2.46 Å, half of the Np–Np pairs at 3.53 Å, none of the Fe–Np pairs at 4.18 Å and all at 6.17 Å", "energy_meV_per_magnetic_atom": -91}, {"order": "spins opposed in half of the Fe–Fe pairs at 2.46 Å, half of the Np–Np pairs at 3.53 Å, all of the Fe–Np pairs at 4.18 Å and none at 6.17 Å", "energy_meV_per_magnetic_atom": -90}, {"order": "parallel spins (1.6 μB on Fe)", "energy_meV_per_magnetic_atom": 0}, {"order": "Fe opposed to Np (spins opposed in none of the Fe–Fe pairs at 2.46 Å, none of the Np–Np pairs at 3.53 Å, all of the Fe–Np pairs at 4.18 Å and all at 6.17 Å)", "energy_meV_per_magnetic_atom": 80}]}, "ground_state": {"method": "r²SCAN", "program": "dft", "energy_above_hull_meV_per_atom": 38}, "notes_on_the_results": {"notes": ["By their coarse meshes of k-points, the list's energies can be several meV off.", "The crystal's relaxation began in space group P2_1/m with 12 atoms in the primitive cell, and didn't keep that symmetry.", "Spins are parallel out to 2.45 Å, and opposed in all of the Fe–Fe pairs at 2.47 Å and in none of the Fe–Np pairs at 2.97 Å. The pairs that N bridges at over 140° are Fe–N–Np at 4.18 Å (148°), all parallel.", "This is the lowest state found from 42 collinear starts. The list's distances and energies, per Fe or Np atom, are from rougher runs with fewer k-points, on one structure from earlier in the search, far from the final one. With the two compared states relaxed and with the full k-points, this state lies 102 meV per Fe or Np atom below parallel spins. The list leaves out further states, from −47 up."]}}